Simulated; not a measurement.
{"formula": "V5W2Cr", "space_group": "I4/mmm", "property": "magnetic ground state among collinear orders", "method": {"name": "r²SCAN", "program": "dft", "known_error": "On metals of V to Ni other than oxides and halides in our tests, it told rightly whether a magnet has a net moment or is an antiferromagnet in 82 of 96, made strong magnets' net moments 14% too large on average, and gave moments to 13 of 22 that have no magnetic order. Its competing phases and elements may have used any of our builds. Put on one zero, their energies agreed within 0.13 meV per atom in nine of ten, but about one magnetic run in fifty ended in another state."}, "notes": ["The moments are spins alone, and a site's is that within a sphere whose radius is about 0.4 of its atom's shortest bond.", "A label such as V1 counts that element's sites, in the structure's order.", "The values with spin–orbit coupling rest on a further run, with no atom moved and the spins started along c. All the others leave it out.", "r²SCAN puts the magnetic metals Cr, Fe and Co too low in energy beside many of their compounds, so one that has been made can seem unstable, most of all where that element is among its competing phases.", "Plain r²SCAN's moments in the antiferromagnetic metals that we tested were about right where the measured ones are large, but 1 to 2 μB too high where those are about 2 μB or less. Plain r²SCAN also gives moments, small or large, to many metals that have no magnetic order."], "caution": "Some of these results are doubtful; see the notes after them.", "structure": {"cell": {"a": 4.279, "c": 11.965}, "sites": [["V", "2a", 0, 0, 0], ["V", "8g", 0, 0.5, 0.121], ["W", "4e", 0, 0, 0.249], ["Cr", "2b", 0, 0, 0.5]], "relaxed_in": "r²SCAN", "starting_structure": "a calculated one from the Alexandria database"}, "values": {"magnetic_order": "antiferromagnetic", "kind_of_order_is_decided_in_this_method": true, "net_moment_μB_per_formula_unit": 0.0, "site_moments_μB": {"V1": [0.67, -0.67], "V2": [0.33, -0.33], "Cr": [1.14, -1.14]}, "with_spin_orbit": {"sizes_of_spin_moments_μB": {"V": {"from": 0.32, "to": 0.65}, "Cr": 1.12}}, "without_it_on_the_same_k_points": {"sizes_of_spin_moments_μB": {"V": {"from": 0.32, "to": 0.64}, "Cr": 1.12}}, "list_of_orders": [{"order": "the ground state's order (spins opposed in none of the Cr–V1 pairs at 3.03 Å and all at 5.98 Å)", "energy_meV_per_magnetic_atom": -9.4}, {"order": "spins opposed in all of the Cr–V1 pairs at 3.03 Å and all at 5.98 Å", "energy_meV_per_magnetic_atom": 0}, {"order": "no moments", "energy_meV_per_magnetic_atom": 4.7}]}, "ground_state": {"method": "r²SCAN", "program": "dft", "energy_above_hull_meV_per_atom": 39}, "notes_on_the_results": {"notes": ["By their coarse meshes of k-points, the list's energies can be several meV off.", "Spins are parallel out to 4.28 Å, and opposed in all of the Cr–V1 pairs at 5.98 Å and in none of the Cr–Cr pairs at 6.05 Å. That leaves out the V atoms with smaller moments. The spins form alternating (001) layers, 6.0 Å apart.", "This is the lowest state found from 35 collinear starts. The list's distances and energies, per magnetic atom, are from rougher runs with fewer k-points, on the structure relaxed from parallel spins. With the two compared states relaxed and with the full k-points, this state lies 5.9 meV per magnetic atom below the state that parallel spins led to. Some spins of a parallel start turned over by themselves, so there is no relaxed parallel state to compare with. The atoms that count as magnetic here are 1/5 of the V and all of the Cr."]}}